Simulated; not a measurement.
{"formula": "ScTi4Zn5", "space_group": "P4/mmm", "property": "magnetic ordering temperature, exchange couplings and magnons", "method": {"name": "r²SCAN linear response, with a classical Monte Carlo", "program": "The DFT code and UppASD 6.0.2"}, "notes": ["The spins are turned slightly, with all the electrons free to relax, and the energy is mapped on E = −Σ J e·e over pairs of unit vectors, so a positive J favours parallel spins.", "The Curie–Weiss temperature is much rougher than an ordering temperature, and can have the wrong sign where couplings compete.", "A coupling's neighbours are the number of such pairs that an atom of its first site has, on average.", "An element's sites are numbered as they come in the structure.", "The remaining notes are on the crystal's structure and ground state.", "r²SCAN can give a metal moments that are too large, or that the real one lacks, and can choose the wrong order."], "caution": "Some of these results are doubtful; see the notes after them.", "structure": {"cell": {"a": 3.198, "c": 15.615}, "sites": [["Sc", "1a", 0, 0, 0], ["Ti", "2g", 0, 0, 0.2086], ["Ti", "2g", 0, 0, 0.4022], ["Zn", "1d", 0.5, 0.5, 0.5], ["Zn", "2h", 0.5, 0.5, 0.1113], ["Zn", "2h", 0.5, 0.5, 0.3057]], "relaxed_in": "r²SCAN", "starting_structure": "a calculated one from the Alexandria database"}, "values": {"neel_temperature_K": 151, "mean_field_temperature_K": 268, "curie_weiss_temperature_K": -68, "model_keeps_the_order": true, "magnon_bandwidth_meV": 387, "fastest_magnon_speed_km_per_s": 50, "mean_spins_with_what_they_induce_μB": {"Ti1": 0.79, "Ti2": 0.78}, "chief_couplings": [{"pair": "Ti1–Ti2", "distance_Å": 3.02, "neighbours": 1, "spins": "parallel", "J_meV": 24.3}, {"pair": "Ti1–Ti2", "distance_Å": 4.4, "neighbours": 4, "spins": "half opposed", "J_meV": -4.3}, {"pair": "Ti2–Ti2", "distance_Å": 3.05, "neighbours": 1, "spins": "parallel", "J_meV": 18.5}, {"pair": "Ti2–Ti2", "distance_Å": 3.2, "neighbours": 2, "spins": "parallel", "J_meV": 8.0}, {"pair": "Ti2–Ti2", "distance_Å": 3.2, "neighbours": 2, "spins": "opposed", "J_meV": -5.1}, {"pair": "Ti2–Ti2", "distance_Å": 4.42, "neighbours": 2, "spins": "parallel", "J_meV": -6.6}, {"pair": "Ti2–Ti2", "distance_Å": 4.42, "neighbours": 2, "spins": "opposed", "J_meV": -4.8}, {"pair": "Ti2–Ti2", "distance_Å": 4.52, "neighbours": 4, "spins": "opposed", "J_meV": -6.3}, {"pair": "Ti1–Ti1", "distance_Å": 3.2, "neighbours": 2, "spins": "parallel", "J_meV": 7.4}, {"pair": "Ti1–Ti1", "distance_Å": 3.2, "neighbours": 2, "spins": "opposed", "J_meV": -4.8}, {"pair": "Ti1–Ti1", "distance_Å": 4.52, "neighbours": 4, "spins": "opposed", "J_meV": -6.4}, {"pair": "Ti1–Ti1", "distance_Å": 6.51, "neighbours": 1, "spins": "parallel", "J_meV": 6.2}]}, "ground_state": {"method": "r²SCAN", "program": "dft", "energy_above_hull_meV_per_atom": 34, "magnetic_order": "antiferromagnetic"}, "notes_on_the_results": {"notes": ["The state that began with all its spins parallel has moments of quite other sizes and reversed spins on Ti2, and lies 16 meV per spin above this order in r²SCAN, which is far less than spins in those directions do in the model. So its spins don't follow the model, and none of these values can be relied on.", "In this calculation it is a metal. The moment on Sc (0.16 μB) counts as induced, and not as a spin. Induced moments are by Hirshfeld's partitioning.", "All of one atom's couplings add up to: Ti1 +75.9, Ti2 +85.8 meV. In such a sum each counts as positive where it favours this order. The model fades them out between 12 and 24 Å, and each sum is of the faded ones, though the chief couplings are given whole. Pairs that the crystal's symmetry relates have different couplings in this order, which no Heisenberg model on a rigid lattice would give. One cause may be that the order strains the cell, so that the pairs' lengths differ from those listed by up to 0.03 Å. The couplings are therefore averaged for all but the magnons, and then add up to: Ti1 +57.8, Ti2 +77.4 meV. In the model, parallel spins lie 43 meV per spin above this order, with the structure held.", "In the model this order is stable against every small turn, so no spiral, canting or other order lies lower.", "Moments this small change their size as they turn, which the model leaves out, so the temperatures may be wrong by a factor of two or more. Couplings that oppose this order cancel 35% of those that favour it. The Monte Carlo's figure is sensitive to errors in that share.", "The magnons are from linear spin-wave theory without anisotropy. The long waves' speed in the slowest direction couldn't be settled. The higher magnons would be broadened by the electrons' spin flips. The model holds these small moments at a fixed size, so its magnons may be far off.", "The response is on a k-mesh of 320 points, with a smearing of 0.1 eV.", "A metal's distant couplings converge slowly. In our test on 142 metals of up to 16 atoms, by the force theorem, a k-mesh 1.5 times as fine, with the couplings faded out by 36 Å, changed the mean-field temperature by a median 1%. It changed those stiffnesses and magnon speeds that we would give as values by a median 3%, and one in ten by over 14%, and it reversed the order's stability against small turns in 9 of the metals.", "The remaining notes are on the crystal's structure and ground state.", "In its magnetic order, a distortion strains the crystal by up to 0.9%, which is averaged out in the structure that is given."]}, "run_times": {"this_property": ["r²SCAN single point (20 atoms, 56 k-points, spin-polarised, light settings): 26 s on 4 vCPUs (AMD EPYC).", "r²SCAN single point with exchange couplings (20 atoms, 320 k-points, spin-polarised): 29 min on 16 vCPUs (Intel Xeon).", "UppASD, classical Heisenberg Monte Carlo temperature scan with the model's ground state and spin waves (8 spins and 5,864 couplings per cell, supercells of some thousands of spins): 7.0 min on 4 vCPUs (AMD EPYC).", "Together these used 8.3 vCPU-hours."]}}